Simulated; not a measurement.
{"formula": "SmCoSb2", "space_group": "P4/nmm", "property": "band gap", "method": {"name": "HSE06, without phonons or spin–orbit coupling", "program": "our DFT code", "known_error": "In our tests HSE06 closed several narrow gaps, of up to 0.3 eV, and an optical one of 0.75 eV. A zero can also be false where the real crystal has a lower symmetry."}, "notes": ["The run keeps the crystal's symmetry, so it could miss a gap that needs orbitals or charges to order.", "The remaining notes are on the crystal's structure and ground state.", "Sm is calculated as trivalent, with its 4f electrons held in the core, so their moment and levels are left out. Its PAW file is pslibrary's, regenerated with an added f projector that was set by agreement with VASP.", "r²SCAN puts the magnetic metals Cr, Fe and Co too low in energy beside many of their compounds, so one that has been made can seem unstable, most of all where that element is among its competing phases.", "The ground state's values with spin–orbit coupling are our DFT code's without it, plus the changes that VASP finds in r²SCAN, since our DFT code can't add it with our PAW files that hold 4f electrons in the core.", "r²SCAN can give a metal moments that are too large, or that the real one lacks, and can choose the wrong order."], "caution": "The crystal's structure or ground state is in some doubt; see the notes after the results.", "values": {"band_gap_eV": 0.0}, "structure": {"origin_choice": 2, "cell": {"a": 4.362, "c": 9.681}, "sites": [["Sm", "2c", 0.25, 0.25, 0.2388], ["Co", "2a", 0.75, 0.25, 0], ["Sb", "2b", 0.75, 0.25, 0.5], ["Sb", "2c", 0.25, 0.25, 0.8643]], "relaxed_in": "r²SCAN", "starting_structure": "a calculated one from the Materials Project"}, "ground_state": {"method": "r²SCAN", "program": "our DFT code", "energy_above_hull_meV_per_atom": 88, "band_gap_eV": 0.0, "band_gap_with_spin_orbit_eV": 0.0, "magnetic_order_without_4f_moments": "antiferromagnetic"}, "notes_on_the_results": {"notes": ["The remaining notes are on the crystal's structure and ground state.", "In its magnetic order, a distortion strains the crystal by up to 0.2% and shifts atoms by up to 0.04 Å, which is averaged out in the structure that is given."]}, "run_times": {"this_property": ["Our DFT code, HSE06 single point with band energies (32 atoms, 8 k-points, bands at 15 k-points, spin-polarised): 38 min on 32 vCPUs (AMD EPYC).", "Our DFT code, HSE06 single point, with its SCF unconverged, 2 runs (32 atoms, 8 k-points, spin-polarised): 4.6 to 8.6 min each on 32 vCPUs (AMD EPYC).", "Together these used 27 vCPU-hours."]}}